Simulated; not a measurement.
{"formula": "Na2TlNpBr8", "space_group": "P2/m", "property": "band gap", "method": {"name": "HSE06, without phonons or spin–orbit coupling", "program": "dft", "known_error": "We have no test on such magnets, and in our tests on four magnetic dioxides of actinides HSE06 missed the measured gap by 0.3 eV on average."}, "notes": ["Whether the gap is direct is judged in the zone of the magnetic cell, which is twice as large as the crystal's primitive cell and folds its bands.", "Spin–orbit coupling, which is left out, may narrow or close this gap.", "In our tests on 202 insulators with thallium, it took 0.15 eV off the gap in the median, and up to 1.0.", "HSE06 with spin–orbit coupling isn't set up here for magnets.", "The remaining notes are on the crystal's structure and ground state.", "A partly filled 5f shell has several states in r²SCAN, and a calculation can end in one that is up to 0.1 eV per atom above the lowest, with another gap and another ranking of the magnetic orders.", "The ground state's moments on neptunium are the spins alone, without the orbital moments that spin–orbit coupling brings. The real moments on neptunium, and their order, may be quite different, or they may vanish.", "r²SCAN+rVV10 can give a metal moments that are too large, or that the real one lacks, and can choose the wrong order."], "caution": "The crystal's structure or ground state is in some doubt; see the notes after the results.", "values": {"band_gap_eV": 0.5, "gap_type": "indirect", "least_direct_gap_eV": 0.68, "band_gap_with_spin_orbit_eV": null}, "structure": {"cell": {"a": 6.445, "b": 9.044, "c": 6.763, "beta": 93.36}, "sites": [["Na", "2i", 0, 0.254, 0], ["Tl", "1g", 0.5, 0, 0.5], ["Np", "1h", 0.5, 0.5, 0.5], ["Br", "2m", 0.2085, 0, 0.1709], ["Br", "2n", 0.2471, 0.5, 0.159], ["Br", "4o", 0.2641, 0.2769, 0.6558]], "relaxed_in": "r²SCAN+rVV10", "starting_structure": "a calculated one from the Alexandria database"}, "ground_state": {"method": "r²SCAN+rVV10", "program": "dft", "energy_above_hull_meV_per_atom": 54, "band_gap_eV": 0.0, "band_gap_with_spin_orbit_eV": 0.0, "magnetic_order": "antiferromagnetic", "kind_of_order_is_decided_in_this_method": false}, "notes_on_the_results": {"notes": ["The remaining notes are on the crystal's structure and ground state.", "The magnetic order is undecided, since the lowest states are too close to rank with confidence.", "r²SCAN puts the filled 5f levels of neptunium too high and the empty ones too low, which can close a gap. Such salts are usually insulators, so the real crystal may well have a gap."]}, "run_times": {"this_property": ["HSE06 single point with band energies, 3 runs (24 atoms, 18 k-points, bands at 7 k-points, spin-polarised): 20 to 30 min each on 32 vCPUs (Intel Xeon), summing to 73 min.", "PBEsol+U single point, 2 runs (24 atoms, 4 k-points, spin-polarised): 25 s to 2.9 min each on 4 vCPUs (Intel Xeon).", "PBEsol+U search for the lowest filling of the orbitals (24 atoms, 4 k-points, spin-polarised, light settings): 8.7 min on 4 vCPUs (Intel Xeon).", "Together these used 40 vCPU-hours."]}}